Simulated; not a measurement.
{"formula": "BaTi2F11", "space_group": "Ima2", "property": "orbital make-up of the electronic states", "method": {"name": "r²SCAN, with Löwdin's projections of the states", "program": "our DFT code", "known_error": "In our tests on 61 crystals, our DFT code and VASP agreed within 0.05 eV on a centre and 1 point on a share nine times in ten, but another choice of orbitals often changes a share by 10 to 60% of itself, and typically moves a centre by 0.1 eV, or by 0.3 for an early metal's d and 0.7 for a metal's p."}, "notes": ["Our DFT code projects the states on free atoms' orbitals, made orthogonal by Löwdin's method, and our own script averages over energy, so counts and shares are approximate.", "A shell's centre is the mean energy of the middle 80% of its filled states, over all its element's atoms, and its marks are the means around their 10% and 90% points. Its count includes its share of the bonds, so a formally empty shell has one too.", "What a shell has below the lowest energy that is counted, as in the 2s bands of N, O and F, is left out, so its count can be short.", "Energies are from the valence-band top, and states are counted down to −12 eV, or −17 for Ba 5p. A shell may have gaps between its marks, so its centre is a mean and needn't be a level. Weight in a distant band can pull a mark far out, and the centre too.", "The shares of the highest filled and the lowest empty state are means over any states that are degenerate with them. Those within 0.3 eV can differ, since a flatter band nearby can outweigh that state.", "The rest of the states lies in shells that aren't named, such as most elements' outer s, or in no orbital, as between the atoms. Most metals' empty p shells aren't projected on, so their neighbours' counts and shares take in part of that weight.", "The empty d shell of Ba is projected on for the shares, and not for the counts.", "The d shell of Ba is wide enough to take in part of the neighbours' states, so its weight in the filled states can be too high.", "These states are calculated without spin–orbit coupling, which would split Ba 5p.", "The remaining notes are on the crystal's structure and ground state.", "Where the moments lie on non-metals, the gap in r²SCAN can be far narrower than a hybrid functional's.", "r²SCAN can choose the wrong magnetic order, or give one to a crystal that really has none."], "caution": "The crystal's structure or ground state is in some doubt; see the notes after the results.", "values": {"filled_shells": {"Ba 5p": {"electrons_per_atom": 6.0, "centre_eV": -8.22, "lower_mark_eV": -8.3, "upper_mark_eV": -6.8}, "Ti 3d": {"electrons_per_atom": 1.7, "centre_eV": -2.82, "lower_mark_eV": -3.8, "upper_mark_eV": -1.6}, "F 2p": {"electrons_per_atom": 5.5, "centre_eV": -1.73, "lower_mark_eV": -3.5, "upper_mark_eV": -0.5}}, "shares_within_0.3_eV_of_the_valence_band_top_percent": {"F 2p": 99}, "shares_within_0.3_eV_of_the_conduction_band_bottom_percent": {"F 2p": 98, "Ti 3d": 1, "the rest": 1}, "shares_of_the_highest_filled_state_percent": {"F 2p": 100}, "shares_of_the_lowest_empty_state_percent": {"F 2p": 98, "Ti 3d": 1, "the rest": 1}, "other_spins_edge_below_the_valence_band_top_eV": 0.01, "other_spins_edge_above_the_conduction_band_bottom_eV": 3.4, "top_and_bottom_have_opposite_spins": false}, "structure": {"cell": {"a": 11.395, "b": 7.898, "c": 10.903}, "sites": [["Ba", "4a", 0, 0, 0], ["Ti", "4b", 0.25, 0.1777, 0.2811], ["Ti", "4b", 0.25, 0.6988, 0.2274], ["F", "4b", 0.25, 0.0557, 0.7336], ["F", "4b", 0.25, 0.5471, 0.0748], ["F", "4b", 0.25, 0.5482, 0.8175], ["F", "8c", 0.1368, 0.1653, 0.1614], ["F", "8c", 0.1373, 0.2421, 0.8878], ["F", "8c", 0.1363, 0.6698, 0.346], ["F", "8c", 0.1363, 0.6926, 0.6374]], "relaxed_in": "r²SCAN", "starting_structure": "a calculated one from the Alexandria database"}, "ground_state": {"method": "r²SCAN", "program": "our DFT code", "energy_above_hull_meV_per_atom": 84, "magnetic_order": "ferromagnetic", "kind_of_order_is_decided_in_this_method": false}, "notes_on_the_results": {"notes": ["The highest energy at which Ba 5p holds most of the states is −8.13 eV, and the next band begins 2.55 eV above that.", "The remaining notes are on the crystal's structure and ground state.", "The magnetic order is undecided, since the lowest states are too close to rank with confidence."]}, "run_times": {"this_property": ["Our DFT code, r²SCAN single point with density of states, 2 runs (28 atoms, 4×4×4 k-mesh, 9×9×9 k-mesh for the density of states, spin-polarised): 4.2 to 6.0 min each on 16 vCPUs (AMD EPYC).", "Of these, the runs added for the analysis of the shells (methods run: r²SCAN) used 68 vCPU-minutes.", "Of these, the runs added for the analysis of the band edges (methods run: r²SCAN) used 95 vCPU-minutes.", "A calculation may also rest on runs that weren't added for it."]}}